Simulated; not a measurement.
{"formula": "Y3Ni8Ir", "space_group": "R-3m", "property": "magnetic moments under pressure", "method": {"name": "r²SCAN, from cells of slightly less and more volume with the shape and atoms relaxed, at 0 K", "program": "dft", "known_error": "In our tests of r²SCAN on three strongly magnetic metals, the net moment's fall with pressure was within 12% of the measured one in two of them, but three times too small in YFe₂, and in 29 crystals whose d ln m/d ln V was 1 or more, another meta-GGA found no magnetic order in half, and typically differed by a factor of two in the rest."}, "notes": ["The values leave out spin–orbit coupling."], "caution": "The crystal's structure or ground state is in some doubt; see the notes after the results.", "values": {"log_moment_slope_with_log_volume": 2.58, "hydrostatic_bulk_modulus_GPa": 153}, "structure": {"cell": {"a": 4.935, "c": 24.754}, "sites": [["Y", "3a", 0, 0, 0], ["Y", "6c", 0, 0, 0.1379], ["Ni", "6c", 0, 0, 0.3333], ["Ni", "18h", 0.1656, 0.8344, 0.2544], ["Ir", "3b", 0, 0, 0.5]], "relaxed_in": "r²SCAN", "starting_structure": "a guess, made by putting other elements into another crystal's structure, and relaxing or resizing it with learned potentials"}, "ground_state": {"method": "r²SCAN", "program": "dft", "energy_above_hull_meV_per_atom": 0, "magnetic_order": "ferromagnetic", "kind_of_order_is_decided_in_this_method": false}, "notes_on_the_results": {"notes": ["With 2% less and more volume (steps of 0.02 in ln V), and the shape and atoms relaxed, in the same magnetic order, the pressure changes by +3.21 and −2.93 GPa, which is a bulk modulus of 153 GPa. Each 1% of volume changes a by 0.33% and c by 0.34%.", "The integral of the spin density's size, which is 0.31 μB per atom, changes by −5.12% when squeezed and by +5.21% when stretched, so d ln m/d ln V is 2.58. The net moment changes by −0.101 and +0.103 μB per formula unit.", "The remaining notes are on the crystal's structure and ground state.", "The magnetic order is undecided, since the lowest states are too close to rank with confidence. DFT often gives a metal weak moments that the real one lacks, so this one's may not be real."]}, "run_times": {"this_property": ["r²SCAN relaxation in a fixed cell, 5 runs (12 atoms, 500 k-points, spin-polarised): from 16 s (1 step) to 29 s (3 steps) on 16 vCPUs (AMD EPYC), summing to 1.9 min."]}}